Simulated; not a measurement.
{"formula": "Hg2GeSiAs4", "space_group": "I-4", "property": "surface energy and work function", "of": {"face": "(0 0 1)", "terminations": ["half a plane of As, with HgSi at 1.36 Å beneath it as cut", "half a plane of As, with HgGe at 1.43 Å beneath it as cut"]}, "method": {"name": "r²SCAN+rVV10 on a slab", "program": "dft", "known_error": "In our r²SCAN tests, work functions were 0.2 eV too low on average and up to 0.7 (37 faces of 16 crystals), and five elements' mean surface energies within 21% of measurement; compounds' are untested."}, "notes": ["The surface stress is rough: in our test on one face of a metal, it went from 0.8 to 1.9 N/m with the mesh and the thickness.", "The cut leaves half of one plane on each side, and a face that ends in a whole plane can have very different values.", "The cut breaks 5.7 Hg–As (2.63 to 2.64 Å), 2.9 Ge–As (2.44 Å) and 2.9 Si–As (2.37 Å) bonds per nm², for the two new faces together.", "The slab's two sides differ, so its energy and stress are their means, and any pair of numbers is in the order of the terminations.", "The slab is bare and stoichiometric. A learned potential (PET-OMat) chose its cut and starting positions, from which r²SCAN+rVV10 relaxed it, with its middle held. A reconstruction may have been missed, and no other thickness was tried.", "The values leave out spin–orbit coupling."], "caution": "Some of these results are doubtful; see the notes after them.", "values": {"mean_surface_energy_J_per_m2": 0.79, "work_function_eV": null, "mean_tensile_surface_stress_averaged_over_directions_N_per_m": 1.1, "outer_atoms_move_out_from_slab_middle_A": [{"As": 0.16}, {"As": 0.15}]}, "structure": {"cell": {"a": 5.916, "c": 11.156}, "sites": [["Hg", "2a", 0, 0, 0], ["Hg", "2c", 0, 0.5, 0.25], ["Ge", "2b", 0, 0, 0.5], ["Si", "2d", 0, 0.5, 0.75], ["As", "8g", 0.2171, 0.2558, 0.6277]], "relaxed_in": "r²SCAN+rVV10", "starting_structure": "a calculated one from the Open Quantum Materials Database", "slab": {"atoms": 48, "thickness_A": 16.7, "surface_cell": {"a": 5.92, "b": 11.83, "gamma": 90.0}}}, "ground_state": {"method": "r²SCAN+rVV10", "program": "dft", "energy_above_hull_meV_per_atom": 47, "magnetic_order": "none"}, "notes_on_the_results": {"notes": ["The crystal has next to no gap, but the slab has one of 0.93 eV, and its Fermi level is taken at the middle of that. So its levels are unreliable, and aren't given as values.", "Relaxing forms new As–As bonds of 2.51 Å.", "It moves Si atoms by up to 1.2 Å, so the values are of a face that has rearranged, and may no longer end as it was cut.", "Another cut of this face gives 0.8 J/m², as the mean of its two sides.", "Another cut of this face gives 0.78 J/m², as the mean of its two sides.", "The remaining notes are on the crystal's structure and ground state.", "The ground state's bands, in r²SCAN+rVV10, touch or overlap only slightly, and that functional can close a real gap."]}, "run_times": {"this_property": ["The learned potential PET-OMat, first guess at the structure, which DFT may not use (8 atoms): 14 s on 4 vCPUs (AMD EPYC).", "The learned potential PET-OMat, screening and relaxations of candidate slabs, 3 runs (at most 128 atoms): from 1.7 min (1 face) to 8.3 min (14 faces) on 16 vCPUs (AMD EPYC), summing to 12 min.", "r²SCAN+rVV10 relaxation in a fixed cell, 8 runs (cell with vacuum): from 64 s (24 atoms, 42 k-points, 8 steps) to 6.6 min (48 atoms, 25 k-points, 15 steps) on 16 vCPUs (AMD EPYC), summing to 26 min.", "r²SCAN+rVV10 single point, 14 runs: from 28 s (8 atoms, 1,024 k-points) to 3.7 min (48 atoms, 50 k-points, cell with vacuum) on 16 vCPUs (AMD EPYC), summing to 21 min.", "r²SCAN+rVV10 single point with band energies, 5 runs (cell with vacuum): from 83 s (24 atoms, 64 k-points, bands at 20 k-points) to 3.6 min (48 atoms, 49 k-points, bands at 20 k-points) on 16 vCPUs (AMD EPYC), summing to 13 min.", "Together these used 19 vCPU-hours.", "These runs were for 8 cuts of its faces together."]}}